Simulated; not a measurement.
{"formula": "CrPS", "space_group": "P2_13", "property": "refractive index and optical absorption", "method": {"name": "r²SCAN by independent particles, moved to HSE06's gap, without excitons, local fields, phonons or spin–orbit coupling", "program": "dft", "known_error": "We have no test on magnets, and in our tests on 54 other crystals with direct gaps over 1.2 eV, it missed the refractive index measured below the gap by 3% on average."}, "notes": ["In a magnet one shift for all transitions is crude, and those within an ion's own shell, which colour many such crystals, are missing.", "HSE06 can open a false gap in a magnetic chalcogenide, pnictide or intermetallic compound of V, Cr, Fe, Co or Ni that is really a metal, or make a real gap far too wide: in one of our tests three times the measured one.", "The onsets share the error of HSE06's gap. In our tests on 44 magnetic insulators of 3d metals, HSE06 missed the measured gap, mostly an edge of absorption, by 0.7 eV on average, and was usually too wide.", "Coordinates of k are in the reciprocal axes of the conventional cell.", "The remaining notes are on the crystal's structure and ground state.", "r²SCAN can choose the wrong magnetic order, or give one to a crystal that really has none."], "caution": "Some of these results are doubtful; see the notes after them.", "values": {"refractive_index_at_long_wavelengths": 3.4, "electronic_permittivity": 11.5, "refractive_index_at_589_nm": 4.03, "abbe_number": null, "onset_of_direct_absorption_at_1_per_μm_eV": 2.43, "onset_above_band_gap_eV": 0.22, "onset_of_direct_absorption_at_10_per_μm_eV": 2.54, "direct_absorption_at_589_nm_per_μm": 0, "efficiency_of_an_ideal_solar_cell_0.5_μm_thick_by_direct_absorption_percent": 12.5}, "structure": {"cell": {"a": 5.815}, "sites": [["Cr", "4a", 0.0014, 0.0014, 0.0014], ["P", "4a", 0.6078, 0.6078, 0.6078], ["S", "4a", 0.3942, 0.3942, 0.3942]], "relaxed_in": "r²SCAN", "starting_structure": "a calculated one from the Alexandria database"}, "ground_state": {"method": "r²SCAN", "program": "dft", "energy_above_hull_meV_per_atom": 76, "magnetic_order": "ferromagnetic"}, "notes_on_the_results": {"notes": ["Every transition is moved up by 0.56 eV, which makes the least direct gap 2.41 eV, as in HSE06. The band gap in HSE06 is 2.21 eV, and without phonons nothing is absorbed between the two.", "The transition across r²SCAN's least direct gap, at a point near k = (0.41, 0, 0.35), is weak: its Kane energy 2|p|²/m is 0.38 eV, as a mean over polarisations. The first transition at that point whose mean Kane energy is 1 eV or more lies 0.15 eV higher.", "Up to 9 eV, the mean ε₂, smoothed by 0.1 eV, has peaks of 20 at 3.5 eV and 11 at 5.5 eV.", "The index rises by 1.1771 from 656 to 486 nm, for an Abbe number of 2.6, which doesn't count, since the crystal absorbs at or near those wavelengths.", "Sunlight (AM1.5G) offers 10.5 mA/cm² above the band gap of 2.21 eV, of which a film 500 nm thick on a mirror, with no reflection at its front, absorbs 7.1 by direct transitions. With only the radiative loss of a perfect absorber with that gap, a film's efficiency would be 12.5%.", "The remaining notes are on the crystal's structure and ground state.", "Without a U, the gap in r²SCAN of a compound with moments on an open d shell can be several times too narrow."]}, "run_times": {"this_property": ["HSE06 single point with band energies (12 atoms, 32 k-points, bands at 3 k-points, spin-polarised): 25 s on 16 vCPUs (AMD EPYC).", "r²SCAN single point with independent-particle optics (12 atoms, 250 k-points, 117 bands, k·p interpolation between the k-points, spin-polarised): 73 s on 4 vCPUs (AMD EPYC).", "r²SCAN single point with independent-particle optics (12 atoms, 250 k-points, 1 k-point for the optics, 39 empty bands, spin-polarised): 64 s on 4 vCPUs (AMD EPYC).", "Together these used 16 vCPU-minutes."]}}